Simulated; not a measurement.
{"formula": "CoCrN2", "space_group": "R3m", "property": "orbital make-up of the electronic states", "method": {"name": "r²SCAN, with Löwdin's projections of the states", "program": "our DFT code", "known_error": "In our tests on 61 crystals, our DFT code and VASP agreed within 0.05 eV on a centre and 1 point on a share nine times in ten, but another choice of orbitals often changes a share by 10 to 60% of itself, and typically moves a centre by 0.1 eV, or by 0.3 for an early metal's d and 0.7 for a metal's p."}, "notes": ["Our DFT code projects the states on free atoms' orbitals, made orthogonal by Löwdin's method, and our own script averages over energy, so counts and shares are approximate.", "A shell's centre is the mean energy of the middle 80% of its filled states, over all its element's atoms, and its marks are the means around their 10% and 90% points. Its count includes its share of the bonds, so a formally empty shell has one too.", "What a shell has below the lowest energy that is counted, as in the 2s bands of N, O and F, is left out, so its count can be short.", "Energies are from the Fermi level, and states are counted down to −12 eV. A shell may have gaps between its marks, so its centre is a mean and needn't be a level. Weight in a distant band can pull a mark far out, and the centre too.", "Densities of states are of both spins, and are converged to about 5%, except beside narrow peaks and in dips. Those at the Fermi level are averaged over about 0.1 eV, so beside a steep edge they take in its tail.", "The rest of the states lies in shells that aren't named, such as most elements' outer s, or in no orbital, as between the atoms. Most metals' empty p shells aren't projected on, so their neighbours' counts and shares take in part of that weight.", "The remaining notes are on the crystal's structure and ground state.", "r²SCAN can give a metal moments that are too large, or that the real one lacks, and can choose the wrong order.", "r²SCAN puts the magnetic metals Cr, Fe and Co too low in energy beside many of their compounds, so this crystal's energy above the hull may be too high."], "structure": {"cell": {"a": 3.104, "c": 14.787}, "sites": [["Co", "3a", 0, 0, 0], ["Cr", "3a", 0, 0, 0.4937], ["N", "3a", 0, 0, 0.3704], ["N", "3a", 0, 0, 0.8686]], "relaxed_in": "r²SCAN", "starting_structure": "a calculated one from the Alexandria database"}, "values": {"filled_shells": {"Co 3d": {"electrons_per_atom": 7.4, "centre_eV": -2.56, "lower_mark_eV": -5.8, "upper_mark_eV": -0.7}, "Cr 3d": {"electrons_per_atom": 4.4, "centre_eV": -3.07, "lower_mark_eV": -6.2, "upper_mark_eV": -0.8}, "N 2p": {"electrons_per_atom": 4.2, "centre_eV": -5.04, "lower_mark_eV": -6.6, "upper_mark_eV": -2.1}}, "states_at_the_fermi_level_per_eV_per_atom": 0.44, "mean_states_per_eV_per_atom_in_ranges_from_the_fermi_level": {"−1.5 to 0 eV": 0.81, "−0.3 to 0 eV": 0.52, "0 to 0.3 eV": 0.47, "0 to 1.5 eV": 0.4}, "shares_at_the_fermi_level_percent": {"Co 3d": 38, "Cr 3d": 29, "N 2p": 26, "the rest": 7}, "states_at_the_fermi_level_per_eV_per_atom_of_its_element": {"Co 3d": 0.67, "Cr 3d": 0.5, "N 2p": 0.23}}, "ground_state": {"method": "r²SCAN", "program": "our DFT code", "energy_above_hull_meV_per_atom": 125, "magnetic_order": "ferrimagnetic"}, "notes_on_the_results": {"notes": ["Within 1.5 eV of the Fermi level the density of states, per eV and atom and averaged over about 0.1 eV, is highest (1.50) at −0.80 eV. It stays above half of that from −1.83 to −0.68 eV, which reaches beyond those 1.5 eV. Within 1.5 eV of the Fermi level it is lowest (0.20) at +0.95 eV.", "The remaining notes are on the crystal's structure and ground state.", "Another structure of this formula, one from our own calculations in space group P-4m2, lies 39 meV per atom below the crystal."]}, "run_times": {"this_property": ["Our DFT code, r²SCAN single point with density of states (4 atoms, 13×13×13 k-mesh, 25×25×25 k-mesh for the density of states, spin-polarised): 43 s on 16 vCPUs (AMD EPYC)."]}}